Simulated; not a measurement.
{"formula": "Au4InSb", "space_group": "Cm", "property": "relaxed structure and formation energy", "method": {"name": "r²SCAN", "program": "dft", "known_error": "On alloys and other crystals with few anions or none in our tests, it missed measured formation enthalpies by 0.05 eV per atom and volumes by 1.5% on average. Its competing phases and elements may have used any of our builds. Put on one zero, their energies agreed within 0.13 meV per atom in nine of ten, but about one magnetic run in fifty ended in another state."}, "notes": ["A learned potential took the relaxation's first steps, and DFT finished it. No distortion of lower symmetry was looked for, except any that an order of spins or orbitals brings, so the crystal may be unstable against one.", "The values with spin–orbit coupling rest on a further run, with no atom moved. All the others leave it out.", "The hull is built from a list of measured and predicted phases of these elements, in the same method. Most of those were relaxed by a learned potential and then loosely by DFT, which in a few left the potential's cell as it was.", "In our tests the cohesive energies of 22 transition metals missed by 0.4 eV per atom on average, and a compound carries its elements' errors in proportion.", "The states at the Fermi level are averaged over about 0.1 eV.", "A label such as Au1 counts that element's sites, in the structure's order.", "The formation energy is relative to fcc Au, tetragonal In and rhombohedral Sb.", "Our list of phases has no other structure of this formula, so none was compared."], "caution": "Some of these results are doubtful; see the notes after them.", "structure": {"cell": {"a": 8.109, "b": 4.73, "c": 7.67, "beta": 115.53}, "sites": [["Au", "2a", 0, 0, 0], ["Au", "2a", 0.0676, 0, 0.386], ["Au", "2a", 0.4184, 0, 0.4225], ["Au", "2a", 0.5966, 0, 0.8471], ["In", "2a", 0.6811, 0, 0.252], ["Sb", "2a", 0.2305, 0, 0.7777]], "relaxed_in": "r²SCAN", "before_relaxation": {"source": "a calculated one from the Alexandria database", "space_group": "P1", "cell": {"a": 4.546, "b": 4.953, "c": 6.857, "alpha": 77.85, "beta": 85.93, "gamma": 63.15}, "sites": [["Au", "1a", 0, 0, 0], ["Au", "1a", 0.0848, 0.2431, 0.5798], ["Au", "1a", 0.3995, 0.6289, 0.526], ["Au", "1a", 0.7124, 0.5807, 0.154], ["In", "1a", 0.7257, 0.004, 0.3998], ["Sb", "1a", 0.3065, 0.4058, 0.9195]]}}, "values": {"formation_energy_eV_per_atom": -0.064, "energy_above_hull_meV_per_atom": 47, "cohesive_energy_eV_per_atom": 3.17, "band_gap_eV": 0.0, "states_at_fermi_level_per_eV_per_atom": 0.26, "unenhanced_sommerfeld_coefficient_mJ_per_K2_per_mol_of_atoms": 0.61, "density_g_per_cm3": 12.82, "volume_Å3_per_atom": 22.12, "magnetic_order": "none", "formation_energy_with_spin_orbit_eV_per_atom": -0.064, "band_gap_with_spin_orbit_eV": 0.0, "states_at_fermi_level_with_spin_orbit_per_eV_per_atom": 0.27, "dimensions_of_bonding": 3, "is_polar": true, "nearest_neighbours_Å": {"Au–Sb": 2.71, "Au–Au": 2.73, "Au–In": 2.85}, "neighbours": {"Au1": "5 Au (4 at 2.77 to 2.96 and 1 at 3.54 Å), 2 In at 3.01 Å and 3 Sb (1 at 3.02 and 2 at 3.17 Å)", "Au2": "1 Sb at 2.71 Å, 4 Au (2 at 2.73, 1 at 2.74 and 1 at 2.77 Å) and 3 In (1 at 2.85 and 2 at 2.88 Å)", "Au3": "5 Au (4 at 2.73 to 2.94 and 1 at 3.54 Å) and 3 In (1 at 2.94 and 2 at 2.97 Å)", "Au4": "3 Sb (2 at 2.75 and 1 at 2.78 Å), 1 In at 2.88 Å and 4 Au (2 at 2.89, 1 at 2.94 and 1 at 2.96 Å)", "In": "9 Au at 2.85 to 3.01 Å", "Sb": "7 Au at 2.71 to 3.17 Å"}, "shortest_distances_of_other_pairs_Å": {"In–Sb": 3.89}, "lowest_mixture_of_other_formulas": [{"formula": "Au2InSb", "space_group": "P-6m2", "share_of_atoms": 0.667, "formation_energy_eV_per_atom": -0.167, "structure_is_by_analogy": true}, {"formula": "Au", "share_of_atoms": 0.333}], "energy_above_that_mixture_meV_per_atom": 47}, "notes_on_the_results": {"notes": ["The crystal's relaxation moved far from the starting structure.", "The crystal's relaxation began in space group P1 with 6 atoms in the primitive cell, and ended within 0.03 Å of the higher symmetry of space group Cm.", "No lower state came from starting with parallel spins."]}, "run_times": {"relaxation_and_ground_state": ["The learned potential PET-MAD, first guess at the structure, which DFT may not use (6 atoms): 18 s on 4 vCPUs (AMD EPYC).", "r²SCAN single point, 2 runs (6 atoms): 17 s (288 k-points, light settings) and 18 s (75 k-points, spin-polarised) on 4 vCPUs (AMD EPYC).", "r²SCAN single point, 2 runs (6 atoms, 288 k-points, spin-polarised, light settings): 13 to 14 s each on 16 vCPUs (AMD EPYC).", "r²SCAN relaxation, 3 runs (6 atoms): from 40 s (320 k-points, 13 steps) to 69 s (792 k-points, 11 steps) on 16 vCPUs (AMD EPYC), summing to 2.9 min.", "r²SCAN single point with band energies (6 atoms, 378 k-points, bands at 818 k-points): 29 s on 16 vCPUs (AMD EPYC).", "r²SCAN single point with density of states (6 atoms, 144 k-points, 1,152-point k-mesh for the density of states): 16 s on 16 vCPUs (AMD EPYC).", "r²SCAN+SOC single point with density of states (6 atoms, 144 k-points, 1,152-point k-mesh for the density of states): 49 s on 16 vCPUs (AMD EPYC).", "Together these used 82 vCPU-minutes."]}}